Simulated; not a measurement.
{"material": "amorphous SiO₂/largely crystalline HfO₂ with an oxide layer of 75% Bi and 25% La", "family": "dipole layers between amorphous silica and largely crystalline hafnia", "design": {"dopant": "La", "codopant": "Bi", "share": 75}, "added_cations_1e14_per_cm2": {"Bi": 5.44, "La": 1.81}, "method": "Learned potentials made this structure. NEP89 quenched the two films, and PET-MAD relaxed them, and then, with every mass set to 25 u, melted the middle of the stack at 5000 K, held it at 3200 K for 4.5 ps, cooled it to 1400 K in 9 ps and then to 100 K, and relaxed it. r²SCAN at 500 eV (PAW, Γ point, dipole correction) then relaxed it for up to 12 steps, towards 0.12 eV/Å. Atoms tagged 0 stayed where the potentials put them, and those tagged 2 moved as one body. The undoped stacks' and crystalline oxides' values were calculated beforehand in the DFT code, with the same PAW files. A threshold shift is the vacuum step of a blank, which is the same stack with a layer of HfO₂, less this stack's.", "check_against_measurements": "This method missed its check: for six elements, differences between mean shifts were 0.32 V off, where 0.25 was allowed and predicting no change gives 0.44. That supports a large change's direction, and not its size. The other quantities are unchecked. No measured shift was compared for Bi.", "limits": "There is no silicon channel, gate metal or fixed charge, and the layer was put at the interface by hand. The potentials have no explicit long-range electrostatics. PET-MAD's energies favour large dipoles more than r²SCAN's do, so it probably exaggerates differences between layers. The slab's free faces can set its gap. The melt's height is fixed by an assumed volume for each oxide, which the added thickness mostly repeats.", "note": "This is one small glass. Its step scatters from glass to glass by 0.6 to 1.2 V, depending on the layer, so only the mean of many is a prediction. A state's shares are as the DFT code divides it among the atoms, and another division would give other shares.", "zero_of_the_shifts": "The blank only adds HfO₂ to HfO₂, which should shift nothing, yet its vacuum step lies 0.26 ± 0.05 V from that of the stack with no layer, for an unknown cause. So the zero of these shifts is unsure by about that much, and those from the blank were mostly more negative than the measured ones.", "threshold_shift_of_all_cells_V": {"mean": -0.705, "standard_error": 0.06, "cells": 126, "mean_from_the_stack_with_no_layer": -0.448}, "r2SCAN": {"vacuum_step_hafnia_less_silica_eV": -1.493, "slab_gap_eV": 1.691, "highest_filled_state_shares": {"O": 0.93, "Si": 0.07, "Hf": 0.0, "Bi": 0.0, "La": 0.0}, "lowest_empty_state_shares": {"O": 0.44, "Si": 0.02, "Hf": 0.01, "Bi": 0.51, "La": 0.02}, "threshold_shift_V": 0.203, "largest_force_left_eV_per_angstrom": 0.226, "dopants": {"Bi": {"effective_coordination_number": 3.14, "oxygen_bond_angstrom": 2.136, "share_of_its_oxygens_on_Si": 0.56, "share_of_its_oxygens_on_Hf": 0.25}, "La": {"effective_coordination_number": 5.37, "oxygen_bond_angstrom": 2.431, "share_of_its_oxygens_on_Si": 0.42, "share_of_its_oxygens_on_Hf": 0.67}}, "Si_O_Si_bridges": 42, "oxygens_on_one_Si": 12, "O_O_bonds": 0}, "structure_from_the_learned_potentials": {"cell_angstrom": [10.5, 10.5, 30.0], "elements": "O O O Si O Si Si Si Si O O O Si O O Si O O Si O Si O O Si O Si O Si O Si O O O O O Si O O Si O Si O O O O O O Si O O O O O O O Si O Si Si Si Si O Si O O O O O Si O O O O Hf O Hf Hf O O O O O O O O O Hf Hf O O O Hf O Hf O O O O Hf O Hf O O O Hf O Hf Hf O O O O Hf Hf Hf O Hf Hf O Hf O O O Hf Hf Hf O O O Hf O Hf O O O O O O O O Hf O O O Bi Bi Bi O La O O Bi O O O O La O O Bi O O Bi O", "tags": "10100111100101111100001100001000111111010101001000010001111010110101010022122122122221112121112222212211211121221221111211112212122111212111122211111111111111111111", "positions_angstrom": [[1.138, 6.763, 14.308], [8.64, 5.703, 7.744], [2.402, 9.815, 9.263], [5.654, 4.928, 6.934], [6.681, 10.021, 9.043], [6.164, 1.033, 9.288], [0.22, 3.583, 11.849], [10.417, 6.563, 13.238], [1.626, 4.839, 9.462], [6.353, 4.644, 8.38], [8.553, 8.902, 7.625], [1.255, 2.437, 12.432], [1.719, 0.686, 8.725], [5.245, 1.463, 12.927], [5.484, 6.875, 11.678], [9.866, 9.19, 11.637], [4.9, 1.103, 10.305], [0.517, 10.299, 11.991], [2.967, 1.622, 6.155], [2.766, 3.223, 5.844], [8.082, 9.222, 9.123], [2.188, 3.916, 8.213], [7.251, 8.038, 10.096], [1.556, 0.999, 11.638], [8.873, 7.211, 5.596], [7.969, 4.474, 8.59], [9.904, 9.843, 5.584], [2.728, 4.519, 6.798], [9.328, 2.731, 11.816], [0.227, 0.651, 6.125], [0.451, 7.987, 6.966], [4.494, 1.259, 5.662], [4.51, 4.07, 12.495], [9.392, 9.486, 10.074], [8.15, 4.364, 10.174], [3.59, 8.901, 8.519], [1.375, 1.465, 10.093], [4.515, 8.243, 9.737], [8.563, 2.838, 6.202], [3.04, 0.444, 12.036], [8.208, 5.837, 6.173], [7.367, 1.84, 10.096], [2.876, 1.287, 7.75], [0.044, 10.27, 15.811], [8.455, 3.114, 7.816], [5.592, 3.574, 6.068], [2.808, 5.328, 10.476], [9.53, 8.482, 6.412], [0.432, 0.506, 7.741], [6.58, 5.996, 6.126], [1.726, 0.815, 5.463], [10.438, 7.662, 11.993], [4.114, 5.325, 7.059], [0.811, 6.047, 8.752], [7.326, 1.817, 5.787], [5.735, 8.23, 10.756], [5.475, 9.534, 11.806], [9.067, 10.045, 16.46], [4.648, 0.465, 11.779], [1.43, 6.865, 7.5], [5.606, 3.041, 13.173], [1.761, 5.754, 6.349], [7.934, 3.0, 11.064], [0.557, 4.021, 10.344], [8.563, 4.352, 5.517], [4.49, 6.288, 14.992], [5.712, 1.647, 7.901], [4.462, 9.557, 7.414], [5.797, 2.002, 6.33], [8.576, 9.428, 12.571], [2.737, 7.598, 8.13], [9.898, 2.016, 5.821], [8.146, 3.009, 22.723], [9.62, 10.008, 24.108], [1.323, 3.006, 18.783], [9.622, 3.008, 24.108], [1.783, 8.258, 23.005], [3.977, 9.958, 18.833], [0.416, 4.756, 24.476], [2.896, 6.508, 22.72], [9.471, 8.359, 20.421], [5.617, 6.51, 22.526], [8.475, 1.259, 24.536], [3.224, 4.758, 24.534], [8.144, 6.511, 22.724], [7.981, 9.564, 15.352], [5.277, 3.0, 20.42], [2.753, 8.278, 19.126], [0.415, 8.259, 24.478], [9.155, 8.849, 17.572], [5.616, 10.008, 22.527], [5.391, 9.985, 20.386], [2.618, 1.113, 17.032], [0.013, 6.47, 20.427], [0.369, 3.007, 22.52], [5.664, 1.258, 24.483], [2.898, 3.008, 22.72], [8.475, 8.26, 24.537], [4.37, 3.007, 24.11], [6.765, 1.28, 20.85], [7.033, 1.26, 23.012], [3.223, 1.259, 24.533], [4.242, 1.215, 20.605], [1.515, 8.234, 20.857], [7.035, 4.759, 23.01], [6.559, 2.938, 18.836], [5.284, 6.521, 20.429], [0.232, 9.995, 20.488], [0.367, 10.007, 22.521], [3.856, 6.497, 18.881], [0.367, 6.509, 22.521], [8.476, 4.761, 24.536], [7.925, 8.147, 19.124], [7.031, 8.26, 23.013], [1.785, 4.757, 23.005], [4.196, 4.763, 20.695], [2.723, 4.77, 19.23], [2.779, 1.204, 19.108], [9.426, 4.738, 20.596], [4.367, 10.008, 24.111], [9.476, 1.083, 20.222], [7.43, 4.791, 17.048], [1.436, 4.732, 20.835], [7.876, 4.783, 19.072], [1.784, 1.259, 23.004], [9.62, 6.509, 24.108], [6.77, 8.26, 20.881], [5.664, 4.758, 24.48], [1.421, 10.025, 18.953], [4.368, 6.507, 24.11], [5.619, 3.008, 22.526], [7.847, 1.386, 19.051], [1.304, 6.51, 18.91], [2.475, 4.857, 17.138], [3.222, 8.258, 24.532], [4.237, 8.274, 20.648], [0.415, 1.259, 24.476], [6.72, 4.743, 20.801], [10.248, 4.53, 16.077], [1.481, 1.305, 20.844], [0.025, 3.002, 20.31], [2.895, 10.009, 22.721], [8.144, 10.009, 22.724], [5.663, 8.258, 24.485], [1.461, 3.202, 16.302], [4.886, 5.118, 10.626], [7.49, 8.25, 13.862], [2.141, 8.288, 17.069], [8.303, 3.291, 15.945], [8.501, 0.97, 17.072], [0.091, 4.968, 12.726], [4.665, 4.626, 16.229], [9.076, 3.102, 18.714], [3.838, 3.036, 18.889], [9.176, 6.425, 18.741], [6.907, 3.374, 12.234], [0.26, 6.72, 16.774], [6.933, 9.983, 18.93], [9.048, 6.787, 14.102], [2.14, 9.966, 15.836], [6.008, 3.365, 14.7], [6.631, 6.599, 18.911], [3.073, 5.691, 13.592], [3.034, 3.937, 14.81]]}, "structure_after_r2SCAN": {"cell_angstrom": [10.5, 10.5, 30.0], "elements": "O O O Si O Si Si Si Si O O O Si O O Si O O Si O Si O O Si O Si O Si O Si O O O O O Si O O Si O Si O O O O O O Si O O O O O O O Si O Si Si Si Si O Si O O O O O Si O O O O Hf O Hf Hf O O O O O O O O O Hf Hf O O O Hf O Hf O O O O Hf O Hf O O O Hf O Hf Hf O O O O Hf Hf Hf O Hf Hf O Hf O O O Hf Hf Hf O O O Hf O Hf O O O O O O O O Hf O O O Bi Bi Bi O La O O Bi O O O O La O O Bi O O Bi O", "tags": "10100111100101111100001100001000111111010101001000010001111010110101010022122122122221112121112222212211211121221221111211112212122111212111122211111111111111111111", "positions_angstrom": [[1.097, 6.674, 14.216], [8.64, 5.703, 7.744], [2.397, 9.811, 9.248], [5.654, 4.928, 6.934], [6.681, 10.021, 9.043], [6.108, 1.006, 9.282], [0.168, 3.539, 11.778], [10.383, 6.509, 13.143], [1.584, 4.817, 9.45], [6.353, 4.644, 8.38], [8.553, 8.902, 7.625], [1.201, 2.408, 12.412], [1.719, 0.686, 8.725], [5.196, 1.442, 12.832], [5.466, 6.827, 11.58], [9.824, 9.169, 11.629], [4.806, 1.021, 10.246], [0.474, 10.275, 12.01], [2.967, 1.622, 6.155], [2.766, 3.223, 5.844], [8.082, 9.222, 9.123], [2.188, 3.916, 8.213], [7.254, 8.032, 10.084], [1.513, 0.962, 11.634], [8.873, 7.211, 5.596], [7.969, 4.474, 8.59], [9.904, 9.843, 5.584], [2.728, 4.519, 6.798], [9.291, 2.668, 11.753], [0.227, 0.651, 6.125], [0.451, 7.987, 6.966], [4.494, 1.259, 5.662], [4.474, 4.072, 12.384], [9.384, 9.493, 10.067], [8.103, 4.358, 10.185], [3.592, 8.921, 8.461], [1.355, 1.442, 10.097], [4.51, 8.218, 9.669], [8.563, 2.838, 6.202], [2.988, 0.392, 12.039], [8.208, 5.837, 6.173], [7.248, 1.855, 10.129], [2.876, 1.287, 7.75], [-0.646, 10.007, 15.612], [8.455, 3.114, 7.816], [5.592, 3.574, 6.068], [2.716, 5.303, 10.514], [9.53, 8.482, 6.412], [0.432, 0.506, 7.741], [6.58, 5.996, 6.126], [1.726, 0.815, 5.463], [10.392, 7.632, 11.928], [4.114, 5.325, 7.059], [0.811, 6.047, 8.752], [7.326, 1.817, 5.787], [5.711, 8.203, 10.686], [5.421, 9.481, 11.77], [8.386, 9.739, 16.254], [4.587, 0.411, 11.729], [1.43, 6.865, 7.5], [5.507, 3.021, 13.092], [1.761, 5.754, 6.349], [7.874, 2.994, 11.077], [0.501, 3.953, 10.265], [8.563, 4.352, 5.517], [4.721, 6.233, 14.96], [5.712, 1.647, 7.901], [4.439, 9.594, 7.376], [5.797, 2.002, 6.33], [8.542, 9.386, 12.57], [2.737, 7.598, 8.13], [9.898, 2.016, 5.821], [7.363, 2.73, 22.486], [8.837, 9.729, 23.87], [0.647, 2.708, 18.656], [8.839, 2.729, 23.87], [1.0, 7.978, 22.767], [3.246, 9.692, 18.587], [-0.367, 4.477, 24.238], [2.113, 6.228, 22.483], [8.711, 8.101, 20.161], [4.834, 6.23, 22.289], [7.692, 0.98, 24.299], [2.44, 4.479, 24.297], [7.361, 6.232, 22.487], [7.293, 9.37, 15.112], [4.528, 2.733, 20.166], [2.023, 8.014, 18.902], [-0.368, 7.979, 24.241], [8.417, 8.514, 17.315], [4.833, 9.729, 22.29], [4.63, 9.712, 20.133], [1.864, 0.889, 16.788], [-0.713, 6.206, 20.189], [-0.414, 2.728, 22.282], [4.881, 0.978, 24.246], [2.115, 2.729, 22.482], [7.692, 7.981, 24.299], [3.587, 2.728, 23.873], [5.999, 1.01, 20.609], [6.25, 0.98, 22.774], [2.439, 0.98, 24.296], [3.483, 0.958, 20.35], [0.749, 7.971, 20.627], [6.252, 4.48, 22.773], [5.871, 2.702, 18.602], [4.538, 6.244, 20.178], [-0.513, 9.717, 20.246], [-0.416, 9.728, 22.284], [3.136, 6.237, 18.644], [-0.416, 6.229, 22.284], [7.693, 4.482, 24.298], [7.193, 7.843, 18.857], [6.248, 7.98, 22.776], [1.002, 4.477, 22.767], [3.448, 4.482, 20.441], [1.982, 4.474, 18.956], [2.015, 0.973, 18.856], [8.686, 4.444, 20.382], [3.584, 9.728, 23.874], [8.723, 0.812, 19.996], [6.915, 4.561, 16.779], [0.69, 4.483, 20.597], [7.2, 4.498, 18.906], [1.001, 0.979, 22.767], [8.837, 6.229, 23.87], [6.008, 7.942, 20.611], [4.881, 4.478, 24.243], [0.677, 9.764, 18.709], [3.584, 6.228, 23.873], [4.836, 2.728, 22.289], [7.106, 1.097, 18.85], [0.599, 6.266, 18.7], [1.654, 4.667, 16.914], [2.439, 7.979, 24.295], [3.482, 8.005, 20.424], [-0.368, 0.98, 24.238], [5.977, 4.478, 20.579], [9.841, 4.068, 15.572], [0.72, 1.001, 20.63], [-0.681, 2.709, 20.098], [2.112, 9.729, 22.483], [7.361, 9.73, 22.486], [4.88, 7.979, 24.248], [1.294, 3.095, 15.649], [4.789, 5.11, 10.519], [7.344, 8.023, 13.573], [1.458, 8.026, 16.852], [7.993, 2.869, 15.846], [7.845, 0.64, 16.929], [0.028, 4.939, 12.603], [4.77, 4.593, 16.232], [8.384, 2.826, 18.445], [3.154, 2.773, 18.596], [8.464, 6.13, 18.538], [6.912, 3.347, 12.315], [-0.235, 6.311, 16.487], [6.207, 9.706, 18.707], [9.04, 6.733, 14.055], [1.441, 9.71, 15.628], [5.76, 3.26, 14.665], [5.889, 6.259, 18.621], [3.175, 5.877, 13.567], [2.894, 4.108, 14.596]]}, "run_times": ["melt and quench of 2 cells with the learned potential PET-MAD, 64 runs (164 atoms): 2,636 to 8,797 s each on 4 vCPUs (AMD EPYC, Intel Xeon).", "r²SCAN relaxation, 127 runs (164 atoms): 116 to 1,249 s each on 16 vCPUs (AMD EPYC, Intel Xeon).", "HSE06 single point, 4 runs (164 atoms): 659 to 1,110 s each on 16 vCPUs (Intel Xeon)."]}